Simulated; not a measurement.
{"material": "A free film of wurtzite (P6₃mc) AlN with (0001) faces, 6 layers of cations thick, in a 2×2 cell, at its crystal's own lattice, with 3 × (Cl⁻ added on the polarisation's positive face and H⁺ added on its negative one) in the cell", "series": ["A free film of wurtzite (P6₃mc) AlN with (0001) faces, 6 layers of cations thick, in a 2×2 cell, at its crystal's own lattice. What changes is what cancels the polarisation's bound charge.", "A free film of wurtzite (P6₃mc) AlN with (0001) faces, 6 layers of cations thick, in a 2×2 cell, at its crystal's own lattice, with n × (Cl⁻ added on the polarisation's positive face and H⁺ added on its negative one) in the cell. What changes is the number n.", "A free film of a compound in the phase wurtzite (P6₃mc) with (0001) faces, 6 layers of cations thick, in a 2×2 cell, at its crystal's own lattice, with 3 × (Cl⁻ added on the polarisation's positive face and H⁺ added on its negative one) in the cell. What changes is the compound."], "method": "Plane-wave PAW DFT in VASP 6.6.1, with static nuclei and a 600 eV cutoff, on a neutral periodic film of Al24N24Cl3H3 with 14 Å of vacuum and a dipole correction. It was cut from the crystal's r²SCAN+rVV10 structure (indexed on a cell of 3.102, 3.102 and 4.970 Å at 90.0°, 90.0° and 120.0°), with a face of 6.203 × 6.203 Å at 60.0°. Energies are on a 3×3 k-mesh. Levels are on a 2×2 one with Γ, which can miss a band's edge, and so are HSE06's energies, as differences from r²SCAN+rVV10's. One-shot HSE06 is HSE06's energy and levels on r²SCAN+rVV10's orbitals, without self-consistency. There is no vibrational energy, substrate or electrode. The learned potential PET-MAD, with an electrostatic term of ours, relaxed 858 arrangements of a face on 1 cut of the crystal, with the inside held, and then 24 whole films. It also relaxed 1 start made from the forms that like films take at another thickness or strain, in a smaller cell or in a like compound. With steps from PET-MAD, r²SCAN+rVV10 relaxed 3 structures, and this is the lowest that keeps the phase. The others ended +0.00 and +0.00 eV from it. No larger cell was searched, and no other phase unless this film or a like one fell into it. Its cations were cut only as they can be in the face's smallest cell. Every atom was free, with no symmetry. The other functionals' values are single points on that structure and on its crystal's. By our own marks, a film keeps its phase if at most a twentieth of its middle layers' bonds break, as few are new, and as vectors they lie within 0.28 Å of the crystal's on average. A bond that moves by over 1.2 Å counts as broken.", "known_errors": ["We have no measured energy for this sort of ending.", "The crystals' ionisation energies in HSE06, one-shot or self-consistent, against 9 from photoemission on oxides and GaN: 7% off on average (our mark is 10%), and 3 are too large in size; the changes between them are 71% off (mark 50%), and 24 of 27 go the right way. This missed our marks.", "A search with twice the effort, from another seed, found a lower form, by over 0.02 J/m², in 3 of 34 films with an ending or moved ions that keep their phase. The largest gain was 0.09 J/m², or 8% of their mean surface energy.", "The records give the forms so found, but a film with no such start may have missed as much.", "With hydrogen on the faces, the levels depend on which of several nearly tied arrangements is lowest. In 33 of our first 94 watered films with several forms, those within 0.1 eV of each other differed by over 0.5 eV in the vacuum's step, and by up to 1.9 eV, or 30% of an ionisation energy.", "In PBEsol, Quantum ESPRESSO's energies for each area differ from VASP's by 1.1% on average, in 82 of our bare films.", "On average over the 39 of our bare AlN films that had both, one-shot HSE06 differs from self-consistent HSE06 by 0.2% in the energy for each area, +0.12 eV (+1.9%) in the ionisation energy and +0.01 eV (+0.3%) in the gap."], "doubts": ["Some of these results are doubtful; see the notes after them."], "thickness_at_the_crystal's_density_nm": 1.49, "r²SCAN+rVV10_phase": "Of the 48 bonds that its middle has as cut, it has broken 0, and it has made 0 new. As vectors they lie 0.03 Å from the crystal's. The coordination there is 4.0. So it keeps its phase.", "energies": {"about": "The film's energy over that of its crystal and the gases, for the area of its two faces, so it's their mean. The cell takes up 3 HCl, as free molecules at 0 K.", "surface_energy_J_per_m2": {"r²SCAN+rVV10": 0.14, "r²SCAN": 0.072, "PBEsol": 0.052, "LDA": -0.022, "one-shot HSE06": 0.099, "HSE06": 0.096}, "the_compound's_usual_phase": "wurtzite (P6₃mc)", "the_film's_energy_over_that_phase's_crystal_and_the_gases_meV_per_cation": {"r²SCAN+rVV10": 24.2, "r²SCAN": 12.5, "PBEsol": 9.1, "LDA": -3.8, "one-shot HSE06": 17.2, "HSE06": 16.7}, "energy_of_the_change_from_the_bare_film_eV": {"for": "each pair of charges", "r²SCAN+rVV10": -5.356, "r²SCAN": -5.212, "PBEsol": -4.936, "LDA": -5.176, "methods_agree_on_the_sign": "yes"}}, "r²SCAN+rVV10_stress": {"about": "The film's stress beyond its crystal's, as the mean of its two faces. It's positive where a face would shrink, and x is along the cell's first axis.", "surface_stress_N_per_m": {"xx": 1.33, "yy": 0.73, "xy": 0.01}}, "r²SCAN+rVV10_polarisation": {"the_crystal's_bound_charge_by_formal_charges": "2.84 e on each face of the cell (136 μC/cm²), positive on the top", "opposite_charge_of_the_moved_ions_e": 3, "cations'_mean_shift_against_the_anions_along_x_y_and_the_normal_A": {"in_the_crystal": [0.0, 0.0, 0.588], "in_the_film's_middle": [0.0, 0.0, 0.616]}, "about_that_shift": "The film's is the crystal's, plus the mean change in each middle cation's offset from the centre of the 5 anions that are its nearest in the unstrained crystal.", "that_shift_in_the_middle_along_the_crystal's_as_percent_of_it": 105}, "levels_eV": {"the_top's_vacuum_over_the_bottom's": {"r²SCAN+rVV10": 4.43, "r²SCAN": 4.46, "PBEsol": 4.27, "LDA": 4.28, "HSE06": 4.54}, "about_the_edges": "Against the vacuum beside each face. The film's own edges are its last filled and first empty levels, wherever in the film they lie. The crystal's edges are those of the bulk, placed by the mean potential at the middle layers' cations, so they leave out surface states and confinement.", "the_film's_own_edges": {"r²SCAN+rVV10": {"top": {"ionisation_energy": 7.98, "electron_affinity": 5.22}, "bottom": {"ionisation_energy": 3.54, "electron_affinity": 0.78}, "gap": 2.76}, "one-shot HSE06": {"top": {"ionisation_energy": 8.63, "electron_affinity": 5.25}, "bottom": {"ionisation_energy": 4.19, "electron_affinity": 0.81}, "gap": 3.38}, "HSE06": {"top": {"ionisation_energy": 8.59, "electron_affinity": 5.34}, "bottom": {"ionisation_energy": 4.04, "electron_affinity": 0.8}, "gap": 3.25}}, "the_crystal's_edges": {"r²SCAN+rVV10": {"top": {"ionisation_energy": 8.7, "electron_affinity": 3.79}, "bottom": {"ionisation_energy": 4.27, "electron_affinity": -0.64}, "gap": 4.91}, "one-shot HSE06": {"top": {"ionisation_energy": 9.27, "electron_affinity": 3.67}, "bottom": {"ionisation_energy": 4.83, "electron_affinity": -0.77}, "gap": 5.6}, "HSE06": {"top": {"ionisation_energy": 9.29, "electron_affinity": 3.65}, "bottom": {"ionisation_energy": 4.74, "electron_affinity": -0.9}, "gap": 5.64}}, "a_triplet's_energy_over_this_state_in_r²SCAN+rVV10": "about 4.6. "}, "r²SCAN+rVV10_structure": {"about": "Coordinations are Hoppe's effective ones, with their weighted bond lengths. An anion's charge is Bader's, with its hydrogens'. A face's anions are those down to 1.2 Å under its outer layer of cations.", "space_group_within_0.05_A": "P1", "its_cut_leaves_two_like_faces": false, "the_crystal": {"coordination": 4.0, "bond_A": 1.888, "bader_charge_e": 2.42, "anions": ["8 N on 4 cations at 1.89 Å, -2.42 e"]}, "layers_of_cations_from_the_top": {"coordination": [4.0, 4.0, 4.0, 4.0, 4.0, 3.9], "bond_A": [1.991, 1.891, 1.89, 1.89, 1.891, 1.876], "bader_charge_e": [2.41, 2.41, 2.41, 2.41, 2.41, 2.41]}, "spacings_between_them_A": [2.516, 2.495, 2.496, 2.496, 2.5], "their_changes_from_the_crystal's_percent": [1.3, 0.4, 0.4, 0.5, 0.6], "each_face's_anions_and_any_foreign_ones_inside": {"top": ["2 Cl on 1 cation at 2.19 Å, -0.81 e", "1 Cl on 2 cations at 2.37 Å, -0.82 e", "4 N on 4 cations at 1.90 Å, -2.40 e"], "bottom": ["1 N on 3 cations at 1.81 Å, -2.36 e", "3 NH on 3 cations at 1.90 Å, -1.63 e"]}, "cell_A": [[6.203, 0.0, 0.0], [3.102, 5.372, 0.0], [0.0, 0.0, 30.2]], "fractional_positions": {"Cl": "0.7433 0.0433 0.7679; 0.0703 0.3750 0.7621; 0.4345 0.6450 0.7614", "Al": "0.1781 0.6613 0.7008; 0.6554 0.6622 0.6997; 0.6750 0.1513 0.6989; 0.1567 0.1858 0.6970; 0.8353 0.8268 0.6165; 0.3360 0.3335 0.6157; 0.8291 0.3335 0.6156; 0.3286 0.8391 0.6154; 0.6667 0.1647 0.5332; 0.6650 0.6669 0.5332; 0.1657 0.6667 0.5332; 0.1647 0.1686 0.5331; 0.3320 0.8336 0.4507; 0.8316 0.3330 0.4505; 0.3333 0.3329 0.4505; 0.8320 0.8337 0.4504; 0.1646 0.1686 0.3682; 0.1647 0.6657 0.3682; 0.6673 0.6657 0.3682; 0.6656 0.1666 0.3668; 0.3322 0.8334 0.2859; 0.3447 0.3271 0.2848; 0.8259 0.8458 0.2848; 0.8260 0.3271 0.2848", "N": "0.8408 0.8144 0.6793; 0.3437 0.3319 0.6779; 0.8244 0.3325 0.6778; 0.3215 0.8512 0.6773; 0.6632 0.6670 0.5955; 0.6688 0.1609 0.5955; 0.1669 0.6667 0.5954; 0.1631 0.1722 0.5953; 0.3315 0.8345 0.5129; 0.8313 0.3334 0.5128; 0.3333 0.3333 0.5127; 0.8326 0.8323 0.5126; 0.1655 0.1666 0.4303; 0.1659 0.6668 0.4303; 0.6650 0.6668 0.4303; 0.6657 0.1663 0.4296; 0.3294 0.3348 0.3474; 0.8337 0.8304 0.3474; 0.8336 0.3348 0.3474; 0.3321 0.8334 0.3474; 0.6655 0.1667 0.2666; 0.1654 0.6666 0.2660; 0.6657 0.6666 0.2660; 0.1654 0.1669 0.2660", "H": "0.1668 0.6680 0.2321; 0.6630 0.6680 0.2321; 0.1668 0.1642 0.2321"}}, "notes_on_the_results": {"doubts": ["The bare film that its change counts from is only metastable, 0.69 J/m² over one that has left the phase, in r²SCAN+rVV10."]}, "run_times": ["a crystal's r²SCAN+rVV10 relaxation in VASP, with steps from PET-MAD (4 atoms): 162 s on 8 vCPUs (AMD EPYC).", "a search of the faces with the learned potential PET-MAD, 5 runs (12 to 54 atoms): 167 to 740 s each on 16 vCPUs (Intel Xeon).", "a film's r²SCAN+rVV10 relaxation in VASP, with steps from PET-MAD, 3 runs (54 atoms): 757 to 1,023 s each on 16 vCPUs (AMD EPYC, Intel Xeon).", "relaxations with the learned potential PET-MAD, 2 runs (54 atoms): 24 to 30 s each on 8 vCPUs (Intel Xeon).", "a film's single points in VASP, in r²SCAN+rVV10, r²SCAN, PBEsol and the LDA, with Bader's charges by critic2 (54 atoms): 782 s on 16 vCPUs (AMD EPYC).", "a film's r²SCAN+rVV10 single point in VASP, as a triplet (54 atoms): 2,182 s on 16 vCPUs (AMD EPYC).", "a film's one-shot HSE06 single point in VASP, after one in r²SCAN+rVV10 (54 atoms): 438 s on 16 vCPUs (AMD EPYC).", "a film's HSE06 single point in VASP, after one in r²SCAN+rVV10 (54 atoms): 1,084 s on 32 vCPUs (AMD EPYC).", "a crystal's single points in VASP, in r²SCAN+rVV10, r²SCAN, PBEsol and the LDA, with Bader's charges by critic2, 3 runs (4 to 16 atoms): 78 to 229 s each on 8 vCPUs (AMD EPYC).", "a crystal's one-shot HSE06 single point in VASP, after one in r²SCAN+rVV10, 2 runs (4 to 16 atoms): 73 to 93 s each on 8 vCPUs (AMD EPYC).", "a crystal's HSE06 single point in VASP, after one in r²SCAN+rVV10 (16 atoms): 180 s on 32 vCPUs (AMD EPYC).", "a crystal's HSE06 single point in VASP, after one in r²SCAN+rVV10 (4 atoms): 232 s on 16 vCPUs (AMD EPYC).", "a film's r²SCAN+rVV10 relaxation in VASP, with steps from PET-MAD, 2 runs (12 atoms): 295 to 1,958 s each on 8 vCPUs (AMD EPYC).", "a film's single points in VASP, in r²SCAN+rVV10, r²SCAN, PBEsol and the LDA, with Bader's charges by critic2 (12 atoms): 979 s on 8 vCPUs (AMD EPYC).", "a film's r²SCAN+rVV10 single point in VASP, as a triplet (12 atoms): 852 s on 8 vCPUs (AMD EPYC).", "a molecule's r²SCAN+rVV10 relaxation in VASP, and its single points in the other functionals (2 atoms): 239 s on 16 vCPUs (AMD EPYC)."]}